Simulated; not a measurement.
{"formula": "YFeO3", "space_group": "Pnma", "property": "permittivity and refractive index", "units": {}, "notes": ["The starting structure is a measured one from the Crystallography Open Database, with 20 atoms in the primitive cell.", "The ground states with a U are in r²SCAN+U (U = 2.5 eV on Fe) and PBE+U (U = 3.5 eV on Fe).", "Each ground state has the lowest of a few collinear magnetic orders, which needn't be the real crystal's.", "A method without structure_from relaxed the crystal itself. Its time sums all of its runs on this crystal, with any search of magnetic orders. A method with structure_from starts from that ground state, whose runs its time leaves out, and so does one with relaxed_again_from, which then relaxes the crystal by its own method. Runs on elements and free atoms, which many crystals share, are mostly left out too. Machines differ, so like runs' times can differ severalfold. K-points are counted before symmetry."], "calculated": {"GGAs": [{"method": "BLYP", "program": "our DFT code", "structure_from": "BLYP", "calculation": "the dielectric response", "magnetic_order_of_its_ground_state": "antiferromagnetic", "qualified_as": {"refractive index": "of the electrons alone, at long wavelengths", "birefringence": "of the electrons alone, at long wavelengths; in size"}, "caution": "Some of these results are doubtful; see the notes after them.", "values": {"static permittivity": 68.0, "electronic permittivity": 11.8, "refractive index": 3.44, "birefringence": 0.201}, "details": {"static permittivity": "a mean over directions, with 67.3 along a, 78.4 along b and 58.4 along c of the calculated Pnma cell", "electronic permittivity": "a mean over directions, with 12.5 along a, 11.8 along b and 11.1 along c of the calculated Pnma cell", "refractive index": "a mean over directions, with 3.54 along a, 3.43 along b and 3.34 along c of the calculated Pnma cell"}, "vCPU_hours": 20, "longest_run": "Our DFT code, BLYP DFPT Γ-point phonons, permittivity and Born charges with their ground state (20 atoms, 180 k-points, 960-point k-mesh for the field's response in a reduced basis, spin-polarised): 74 min on 16 vCPUs (Intel Xeon)", "notes_on_the_results": {"notes": ["In BLYP, whose gaps are usually too narrow, the least direct gap is only 0.55 eV, so the index and the figures that follow from it may be too large."]}}, {"method": "PBE", "program": "our DFT code", "structure_from": "PBE", "calculation": "the dielectric response", "magnetic_order_of_its_ground_state": "antiferromagnetic", "qualified_as": {"refractive index": "of the electrons alone, at long wavelengths", "birefringence": "of the electrons alone, at long wavelengths; in size"}, "caution": "Some of these results are doubtful; see the notes after them.", "values": {"static permittivity": 54.6, "electronic permittivity": 11.5, "refractive index": 3.39, "birefringence": 0.206}, "details": {"static permittivity": "a mean over directions, with 55.5 along a, 59.1 along b and 49.2 along c of the calculated Pnma cell", "electronic permittivity": "a mean over directions, with 12.2 along a, 11.6 along b and 10.8 along c of the calculated Pnma cell", "refractive index": "a mean over directions, with 3.49 along a, 3.4 along b and 3.28 along c of the calculated Pnma cell"}, "vCPU_hours": 20, "longest_run": "Our DFT code, PBE DFPT Γ-point phonons, permittivity and Born charges with their ground state (20 atoms, 180 k-points, 960-point k-mesh for the field's response in a reduced basis, spin-polarised): 74 min on 16 vCPUs (Intel Xeon)", "notes_on_the_results": {"notes": ["In PBE, whose gaps are usually too narrow, the least direct gap is only 0.58 eV, so the index and the figures that follow from it may be too large."]}}, {"method": "PBEsol", "program": "our DFT code", "structure_from": "PBEsol", "calculation": "the dielectric response", "magnetic_order_of_its_ground_state": "antiferromagnetic", "qualified_as": {"refractive index": "of the electrons alone, at long wavelengths", "birefringence": "of the electrons alone, at long wavelengths; in size"}, "caution": "Some of these results are doubtful; see the notes after them.", "values": {"static permittivity": 57.1, "electronic permittivity": 14.9, "refractive index": 3.85, "birefringence": 0.348}, "details": {"static permittivity": "a mean over directions, with 61.4 along a, 61.4 along b and 48.4 along c of the calculated Pnma cell", "electronic permittivity": "a mean over directions, with 15.5 along a, 15.8 along b and 13.2 along c of the calculated Pnma cell", "refractive index": "a mean over directions, with 3.94 along a, 3.98 along b and 3.63 along c of the calculated Pnma cell"}, "vCPU_hours": 12, "longest_run": "Our DFT code, PBEsol DFPT Γ-point phonons, permittivity and Born charges with their ground state (20 atoms, 200 k-points, 1,680-point k-mesh for the field's response in a reduced basis, spin-polarised): 23 min on 32 vCPUs (Intel Xeon)", "notes_on_the_results": {"notes": ["The k-mesh may be coarse for the vibrations. It wasn't refined further, since a small error in their forces would change the static permittivity by under 4%.", "In PBEsol, whose gaps are usually too narrow, the least direct gap is only 0.37 eV, so the index and the figures that follow from it may be too large."]}}, {"method": "revPBE", "program": "our DFT code", "structure_from": "revPBE", "calculation": "the dielectric response", "magnetic_order_of_its_ground_state": "antiferromagnetic", "qualified_as": {"refractive index": "of the electrons alone, at long wavelengths", "birefringence": "of the electrons alone, at long wavelengths; in size"}, "caution": "Some of these results are doubtful; see the notes after them.", "values": {"static permittivity": 55.7, "electronic permittivity": 10.2, "refractive index": 3.2, "birefringence": 0.166}, "details": {"static permittivity": "a mean over directions, with 54.9 along a, 61.5 along b and 50.8 along c of the calculated Pnma cell", "electronic permittivity": "a mean over directions, with 10.8 along a, 10.1 along b and 9.76 along c of the calculated Pnma cell", "refractive index": "a mean over directions, with 3.29 along a, 3.17 along b and 3.12 along c of the calculated Pnma cell"}, "vCPU_hours": 24, "longest_run": "Our DFT code, revPBE DFPT Γ-point phonons, permittivity and Born charges with their ground state (20 atoms, 180 k-points, 720-point k-mesh for the field's response in a reduced basis, spin-polarised): 90 min on 16 vCPUs (Intel Xeon)", "notes_on_the_results": {"notes": ["In revPBE, whose gaps are usually too narrow, the least direct gap is only 0.72 eV, so the index and the figures that follow from it may be too large."]}}, {"method": "RPBE", "program": "our DFT code", "structure_from": "RPBE", "calculation": "the dielectric response", "magnetic_order_of_its_ground_state": "antiferromagnetic", "qualified_as": {"refractive index": "of the electrons alone, at long wavelengths", "birefringence": "of the electrons alone, at long wavelengths; in size"}, "caution": "Some of these results are doubtful; see the notes after them.", "values": {"static permittivity": 56.8, "electronic permittivity": 9.88, "refractive index": 3.14, "birefringence": 0.156}, "details": {"static permittivity": "a mean over directions, with 55.4 along a, 63.2 along b and 51.7 along c of the calculated Pnma cell", "electronic permittivity": "a mean over directions, with 10.5 along a, 9.68 along b and 9.5 along c of the calculated Pnma cell", "refractive index": "a mean over directions, with 3.24 along a, 3.11 along b and 3.08 along c of the calculated Pnma cell"}, "vCPU_hours": 19, "longest_run": "Our DFT code, RPBE DFPT Γ-point phonons, permittivity and Born charges with their ground state (20 atoms, 180 k-points, 720-point k-mesh for the field's response in a reduced basis, spin-polarised): 71 min on 16 vCPUs (Intel Xeon)", "notes_on_the_results": {"notes": ["In RPBE, whose gaps are usually too narrow, the least direct gap is only 0.76 eV, so the index and the figures that follow from it may be too large."]}}], "GGAs with dispersion forces": [{"method": "PBE+D3", "program": "our DFT code", "structure_from": "PBE+D3", "calculation": "the dielectric response", "magnetic_order_of_its_ground_state": "antiferromagnetic", "qualified_as": {"refractive index": "of the electrons alone, at long wavelengths", "birefringence": "of the electrons alone, at long wavelengths; in size"}, "caution": "Some of these results are doubtful; see the notes after them.", "values": {"static permittivity": 50.9, "electronic permittivity": 12.2, "refractive index": 3.49, "birefringence": 0.23}, "details": {"static permittivity": "a mean over directions, with 52.7 along a, 54.3 along b and 45.7 along c of the calculated Pnma cell", "electronic permittivity": "a mean over directions, with 12.8 along a, 12.4 along b and 11.2 along c of the calculated Pnma cell", "refractive index": "a mean over directions, with 3.58 along a, 3.52 along b and 3.35 along c of the calculated Pnma cell"}, "vCPU_hours": 16, "longest_run": "Our DFT code, PBE+D3 DFPT Γ-point phonons, permittivity and Born charges with their ground state (20 atoms, 180 k-points, 1,152-point k-mesh for the field's response in a reduced basis, spin-polarised): 30 min on 32 vCPUs (Intel Xeon)", "notes_on_the_results": {"notes": ["In PBE+D3, whose gaps are usually too narrow, the least direct gap is only 0.54 eV, so the index and the figures that follow from it may be too large."]}}, {"method": "revPBE+D3", "program": "our DFT code", "structure_from": "revPBE+D3", "calculation": "the dielectric response", "magnetic_order_of_its_ground_state": "antiferromagnetic", "qualified_as": {"refractive index": "of the electrons alone, at long wavelengths", "birefringence": "of the electrons alone, at long wavelengths; in size"}, "caution": "Some of these results are doubtful; see the notes after them.", "values": {"static permittivity": 47.2, "electronic permittivity": 11.1, "refractive index": 3.33, "birefringence": 0.199}, "details": {"static permittivity": "a mean over directions, with 48.2 along a, 50.2 along b and 43.3 along c of the calculated Pnma cell", "electronic permittivity": "a mean over directions, with 11.7 along a, 11.1 along b and 10.4 along c of the calculated Pnma cell", "refractive index": "a mean over directions, with 3.42 along a, 3.33 along b and 3.22 along c of the calculated Pnma cell"}, "vCPU_hours": 17, "longest_run": "Our DFT code, revPBE+D3 DFPT Γ-point phonons, permittivity and Born charges with their ground state (20 atoms, 180 k-points, 960-point k-mesh for the field's response in a reduced basis, spin-polarised): 63 min on 16 vCPUs (AMD EPYC)", "notes_on_the_results": {"notes": ["In revPBE+D3, whose gaps are usually too narrow, the least direct gap is only 0.64 eV, so the index and the figures that follow from it may be too large."]}}], "meta-GGAs": [{"method": "r²SCAN+D3, with HSE06's ε∞", "program": "our DFT code", "structure_from": "r²SCAN+D3", "calculation": "the dielectric response", "magnetic_order_of_its_ground_state": "antiferromagnetic", "values": {"static permittivity": 28.0}, "details": {"static permittivity": "a mean over directions, with 26.9 along a, 29 along b and 28.2 along c of the calculated Pnma cell"}, "vCPU_hours": 19, "longest_run": "Our DFT code, HSE06 DFPT permittivity and Born charges with their ground state (20 atoms, 24 k-points, spin-polarised): 11 min on 32 vCPUs (Intel Xeon)", "time_is_shared_with": ["HSE06"]}, {"method": "r²SCAN+D4, with HSE06's ε∞", "program": "our DFT code", "structure_from": "r²SCAN+D4", "calculation": "the dielectric response", "magnetic_order_of_its_ground_state": "antiferromagnetic", "values": {"static permittivity": 28.5}, "details": {"static permittivity": "a mean over directions, with 27.2 along a, 29.6 along b and 28.6 along c of the calculated Pnma cell"}, "vCPU_hours": 23, "longest_run": "Our DFT code, HSE06 DFPT permittivity and Born charges with their ground state (20 atoms, 24 k-points, spin-polarised): 8.5 min on 32 vCPUs (AMD EPYC)", "time_is_shared_with": ["HSE06"]}, {"method": "r²SCAN+rVV10, with HSE06's ε∞", "program": "our DFT code", "structure_from": "r²SCAN+rVV10", "calculation": "the dielectric response", "magnetic_order_of_its_ground_state": "antiferromagnetic", "values": {"static permittivity": 27.7}, "details": {"static permittivity": "a mean over directions, with 26.6 along a, 28.5 along b and 27.9 along c of the calculated Pnma cell"}, "vCPU_hours": 28, "longest_run": "Our DFT code, r²SCAN+rVV10 finite-difference Γ-point phonons with their ground state (20 atoms, 72 k-points, spin-polarised): 23 min on 16 vCPUs (Intel Xeon)", "time_is_shared_with": ["HSE06"]}, {"method": "r²SCAN, with HSE06's ε∞", "program": "our DFT code", "structure_from": "r²SCAN", "calculation": "the dielectric response", "magnetic_order_of_its_ground_state": "antiferromagnetic", "values": {"static permittivity": 29.1}, "details": {"static permittivity": "a mean over directions, with 27.7 along a, 30.3 along b and 29.2 along c of the calculated Pnma cell"}, "vCPU_hours": 28, "longest_run": "Our DFT code, r²SCAN finite-difference Γ-point phonons with their ground state (20 atoms, 72 k-points, spin-polarised): 18 min on 16 vCPUs (Intel Xeon)", "time_is_shared_with": ["HSE06"]}], "functionals with a Hubbard U": [{"method": "PBE+U", "program": "our DFT code", "structure_from": "PBE+U", "calculation": "the dielectric response", "magnetic_order_of_its_ground_state": "antiferromagnetic", "qualified_as": {"refractive index": "of the electrons alone, at long wavelengths", "birefringence": "of the electrons alone, at long wavelengths; in size"}, "values": {"static permittivity": 30.0, "electronic permittivity": 6.28, "refractive index": 2.51, "birefringence": 0.0795}, "details": {"static permittivity": "a mean over directions, with 27.6 along a, 32.9 along b and 29.5 along c of the calculated Pnma cell", "electronic permittivity": "a mean over directions, with 6.5 along a, 6.1 along b and 6.25 along c of the calculated Pnma cell", "refractive index": "a mean over directions, with 2.55 along a, 2.47 along b and 2.5 along c of the calculated Pnma cell"}, "vCPU_hours": 7.3, "longest_run": "Our DFT code, PBE+U DFPT Γ-point phonons, permittivity and Born charges with their ground state (20 atoms, 72 k-points, 288-point k-mesh for the field's response in a reduced basis, spin-polarised): 27 min on 16 vCPUs (Intel Xeon)"}, {"method": "PBEsol+U", "program": "our DFT code", "relaxed_again_from": "r²SCAN+U", "calculation": "the dielectric response", "magnetic_order_of_its_ground_state": "antiferromagnetic", "qualified_as": {"static permittivity": "on the crystal relaxed again in that, with a U of 3.5 eV on Fe", "electronic permittivity": "on the crystal relaxed again in that, with a U of 3.5 eV on Fe", "refractive index": "of the electrons alone, at long wavelengths, on the crystal relaxed again in that, with a U of 3.5 eV on Fe", "birefringence": "of the electrons alone, at long wavelengths, on the crystal relaxed again in that, with a U of 3.5 eV on Fe; in size"}, "values": {"static permittivity": 27.5, "electronic permittivity": 6.41, "refractive index": 2.53, "birefringence": 0.08}, "details": {"static permittivity": "a mean over directions, with 25.9 along a, 29.1 along b and 27.6 along c of the calculated Pnma cell", "electronic permittivity": "a mean over directions, with 6.65 along a, 6.24 along b and 6.35 along c of the calculated Pnma cell", "refractive index": "a mean over directions, with 2.58 along a, 2.5 along b and 2.52 along c of the calculated Pnma cell"}, "vCPU_hours": 4.2, "longest_run": "Our DFT code, PBEsol+U DFPT Γ-point phonons, permittivity and Born charges with their ground state (20 atoms, 72 k-points, 288-point k-mesh for the field's response in a reduced basis, spin-polarised): 15 min on 16 vCPUs (AMD EPYC)"}, {"method": "PBEsol+U", "program": "VASP 6.6.1", "relaxed_again_from": "r²SCAN+U", "calculation": "the dielectric response", "magnetic_order_of_its_ground_state": "antiferromagnetic", "qualified_as": {"static permittivity": "on the crystal relaxed again in that", "electronic permittivity": "on the crystal relaxed again in that", "refractive index": "of the electrons alone, at long wavelengths, on the crystal relaxed again in that", "birefringence": "of the electrons alone, at long wavelengths, on the crystal relaxed again in that; in size"}, "notes": ["VASP calculated the response to a field by perturbation theory, and the vibrations at Γ from displacements in PBEsol+U, for the crystal as our DFT code relaxed it, in its magnetic order."], "values": {"static permittivity": 26.3, "electronic permittivity": 6.18, "refractive index": 2.49, "birefringence": 0.0765}, "details": {"static permittivity": "a mean over directions, with 24.6 along a, 28 along b and 26.4 along c of the calculated Pnma cell", "electronic permittivity": "a mean over directions, with 6.39 along a, 6.01 along b and 6.13 along c of the calculated Pnma cell", "refractive index": "a mean over directions, with 2.53 along a, 2.45 along b and 2.48 along c of the calculated Pnma cell"}}, {"method": "r²SCAN+U, with HSE06's ε∞", "program": "our DFT code", "structure_from": "r²SCAN+U", "calculation": "the dielectric response", "magnetic_order_of_its_ground_state": "antiferromagnetic", "values": {"static permittivity": 24.2}, "details": {"static permittivity": "a mean over directions, with 22.3 along a, 25.9 along b and 24.5 along c of the calculated Pnma cell"}, "vCPU_hours": 29, "longest_run": "Our DFT code, HSE06 DFPT permittivity and Born charges with their ground state (20 atoms, 24 k-points, spin-polarised): 15 min on 32 vCPUs (Intel Xeon)", "time_is_shared_with": ["HSE06"]}], "hybrid functionals": [{"method": "B3LYP", "program": "our DFT code", "structure_from": "B3LYP", "calculation": "the dielectric response", "magnetic_order_of_its_ground_state": "antiferromagnetic", "qualified_as": {"refractive index": "of the electrons alone, at long wavelengths", "birefringence": "of the electrons alone, at long wavelengths; in size"}, "values": {"static permittivity": 32.0, "electronic permittivity": 5.27, "refractive index": 2.3, "birefringence": 0.0591}, "details": {"static permittivity": "a mean over directions, with 29.1 along a, 35.9 along b and 31.1 along c of the calculated Pnma cell", "electronic permittivity": "a mean over directions, with 5.4 along a, 5.13 along b and 5.27 along c of the calculated Pnma cell", "refractive index": "a mean over directions, with 2.32 along a, 2.27 along b and 2.3 along c of the calculated Pnma cell"}, "vCPU_hours": 30, "longest_run": "Our DFT code, B3LYP DFPT Γ-point phonons with their ground state (20 atoms, 24 k-points, spin-polarised): 42 min on 32 vCPUs (AMD EPYC)"}, {"method": "HSE06", "program": "our DFT code", "structure_from": "r²SCAN+U", "calculation": "the dielectric response", "magnetic_order_of_its_ground_state": "antiferromagnetic", "qualified_as": {"electronic permittivity": "on the structure from r²SCAN+U", "refractive index": "on the structure from r²SCAN+U, of the electrons alone, at long wavelengths", "birefringence": "on the structure from r²SCAN+U, of the electrons alone, at long wavelengths; in size"}, "values": {"electronic permittivity": 4.96, "refractive index": 2.23, "birefringence": 0.0512}, "details": {"electronic permittivity": "a mean over directions, with 5.07 along a, 4.84 along b and 4.96 along c of the calculated Pnma cell", "refractive index": "a mean over directions, with 2.25 along a, 2.2 along b and 2.23 along c of the calculated Pnma cell"}, "vCPU_hours": 9.6, "longest_run": "Our DFT code, HSE06 DFPT permittivity and Born charges with their ground state (20 atoms, 24 k-points, spin-polarised): 15 min on 32 vCPUs (Intel Xeon)", "time_is_shared_with": ["r²SCAN+U, with HSE06's ε∞"]}, {"method": "HSE06", "program": "our DFT code", "structure_from": "HSE06", "calculation": "the dielectric response", "magnetic_order_of_its_ground_state": "antiferromagnetic", "qualified_as": {"refractive index": "of the electrons alone, at long wavelengths", "birefringence": "of the electrons alone, at long wavelengths; in size"}, "values": {"static permittivity": 26.4, "electronic permittivity": 4.96, "refractive index": 2.23, "birefringence": 0.0506}, "details": {"static permittivity": "a mean over directions, with 23.9 along a, 28.9 along b and 26.5 along c of the calculated Pnma cell", "electronic permittivity": "a mean over directions, with 5.07 along a, 4.84 along b and 4.96 along c of the calculated Pnma cell", "refractive index": "a mean over directions, with 2.25 along a, 2.2 along b and 2.23 along c of the calculated Pnma cell"}, "vCPU_hours": 22, "longest_run": "Our DFT code, HSE06 DFPT Γ-point phonons with their ground state (20 atoms, 24 k-points, spin-polarised): 30 min on 32 vCPUs (AMD EPYC)"}, {"method": "HSE06", "program": "our DFT code", "structure_from": "r²SCAN", "calculation": "the dielectric response", "magnetic_order_of_its_ground_state": "antiferromagnetic", "qualified_as": {"electronic permittivity": "on the structure from r²SCAN", "refractive index": "on the structure from r²SCAN, of the electrons alone, at long wavelengths", "birefringence": "on the structure from r²SCAN, of the electrons alone, at long wavelengths; in size"}, "values": {"electronic permittivity": 4.96, "refractive index": 2.23, "birefringence": 0.0499}, "details": {"electronic permittivity": "a mean over directions, with 5.07 along a, 4.85 along b and 4.95 along c of the calculated Pnma cell", "refractive index": "a mean over directions, with 2.25 along a, 2.2 along b and 2.23 along c of the calculated Pnma cell"}, "vCPU_hours": 9.9, "longest_run": "Our DFT code, HSE06 DFPT permittivity and Born charges with their ground state (20 atoms, 24 k-points, spin-polarised): 18 min on 32 vCPUs (Intel Xeon)", "time_is_shared_with": ["r²SCAN, with HSE06's ε∞"]}, {"method": "HSE06", "program": "our DFT code", "structure_from": "r²SCAN+rVV10", "calculation": "the dielectric response", "magnetic_order_of_its_ground_state": "antiferromagnetic", "qualified_as": {"electronic permittivity": "on the structure from r²SCAN+rVV10", "refractive index": "on the structure from r²SCAN+rVV10, of the electrons alone, at long wavelengths", "birefringence": "on the structure from r²SCAN+rVV10, of the electrons alone, at long wavelengths; in size"}, "values": {"electronic permittivity": 4.96, "refractive index": 2.23, "birefringence": 0.0497}, "details": {"electronic permittivity": "a mean over directions, with 5.08 along a, 4.86 along b and 4.95 along c of the calculated Pnma cell", "refractive index": "a mean over directions, with 2.25 along a, 2.2 along b and 2.23 along c of the calculated Pnma cell"}, "vCPU_hours": 8.5, "longest_run": "Our DFT code, HSE06 DFPT permittivity and Born charges with their ground state (20 atoms, 24 k-points, spin-polarised): 15 min on 32 vCPUs (Intel Xeon)", "time_is_shared_with": ["r²SCAN+rVV10, with HSE06's ε∞"]}, {"method": "HSE06", "program": "our DFT code", "structure_from": "r²SCAN+D3", "calculation": "the dielectric response", "magnetic_order_of_its_ground_state": "antiferromagnetic", "qualified_as": {"electronic permittivity": "on the structure from r²SCAN+D3", "refractive index": "on the structure from r²SCAN+D3, of the electrons alone, at long wavelengths", "birefringence": "on the structure from r²SCAN+D3, of the electrons alone, at long wavelengths; in size"}, "values": {"electronic permittivity": 4.96, "refractive index": 2.23, "birefringence": 0.0497}, "details": {"electronic permittivity": "a mean over directions, with 5.08 along a, 4.86 along b and 4.95 along c of the calculated Pnma cell", "refractive index": "a mean over directions, with 2.25 along a, 2.2 along b and 2.23 along c of the calculated Pnma cell"}, "vCPU_hours": 6.7, "longest_run": "Our DFT code, HSE06 DFPT permittivity and Born charges with their ground state (20 atoms, 24 k-points, spin-polarised): 11 min on 32 vCPUs (Intel Xeon)", "time_is_shared_with": ["r²SCAN+D3, with HSE06's ε∞"]}, {"method": "HSE06", "program": "our DFT code", "structure_from": "r²SCAN+D4", "calculation": "the dielectric response", "magnetic_order_of_its_ground_state": "antiferromagnetic", "qualified_as": {"electronic permittivity": "on the structure from r²SCAN+D4", "refractive index": "on the structure from r²SCAN+D4, of the electrons alone, at long wavelengths", "birefringence": "on the structure from r²SCAN+D4, of the electrons alone, at long wavelengths; in size"}, "values": {"electronic permittivity": 4.96, "refractive index": 2.23, "birefringence": 0.0499}, "details": {"electronic permittivity": "a mean over directions, with 5.08 along a, 4.85 along b and 4.95 along c of the calculated Pnma cell", "refractive index": "a mean over directions, with 2.25 along a, 2.2 along b and 2.23 along c of the calculated Pnma cell"}, "vCPU_hours": 5.2, "longest_run": "Our DFT code, HSE06 DFPT permittivity and Born charges with their ground state (20 atoms, 24 k-points, spin-polarised): 8.5 min on 32 vCPUs (AMD EPYC)", "time_is_shared_with": ["r²SCAN+D4, with HSE06's ε∞"]}, {"method": "HSE06+D3", "program": "our DFT code", "structure_from": "HSE06+D3", "calculation": "the dielectric response", "magnetic_order_of_its_ground_state": "antiferromagnetic", "qualified_as": {"refractive index": "of the electrons alone, at long wavelengths", "birefringence": "of the electrons alone, at long wavelengths; in size"}, "values": {"static permittivity": 24.2, "electronic permittivity": 4.97, "refractive index": 2.23, "birefringence": 0.0506}, "details": {"static permittivity": "a mean over directions, with 22.3 along a, 25.8 along b and 24.5 along c of the calculated Pnma cell", "electronic permittivity": "a mean over directions, with 5.08 along a, 4.85 along b and 4.96 along c of the calculated Pnma cell", "refractive index": "a mean over directions, with 2.25 along a, 2.2 along b and 2.23 along c of the calculated Pnma cell"}, "vCPU_hours": 33, "longest_run": "Our DFT code, HSE06+D3 DFPT Γ-point phonons with their ground state (20 atoms, 24 k-points, spin-polarised): 50 min on 32 vCPUs (Intel Xeon)"}, {"method": "HSEsol", "program": "our DFT code", "structure_from": "HSEsol", "calculation": "the dielectric response", "magnetic_order_of_its_ground_state": "antiferromagnetic", "qualified_as": {"refractive index": "of the electrons alone, at long wavelengths", "birefringence": "of the electrons alone, at long wavelengths; in size"}, "values": {"static permittivity": 24.8, "electronic permittivity": 5.03, "refractive index": 2.24, "birefringence": 0.051}, "details": {"static permittivity": "a mean over directions, with 22.8 along a, 26.5 along b and 25.1 along c of the calculated Pnma cell", "electronic permittivity": "a mean over directions, with 5.15 along a, 4.92 along b and 5.03 along c of the calculated Pnma cell", "refractive index": "a mean over directions, with 2.27 along a, 2.22 along b and 2.24 along c of the calculated Pnma cell"}, "vCPU_hours": 32, "longest_run": "Our DFT code, HSEsol DFPT Γ-point phonons with their ground state (20 atoms, 24 k-points, spin-polarised): 48 min on 32 vCPUs (Intel Xeon)"}, {"method": "PBE0", "program": "our DFT code", "structure_from": "PBE0", "calculation": "the dielectric response", "magnetic_order_of_its_ground_state": "antiferromagnetic", "qualified_as": {"refractive index": "of the electrons alone, at long wavelengths", "birefringence": "of the electrons alone, at long wavelengths; in size"}, "values": {"static permittivity": 26.4, "electronic permittivity": 4.92, "refractive index": 2.22, "birefringence": 0.0496}, "details": {"static permittivity": "a mean over directions, with 23.9 along a, 28.8 along b and 26.4 along c of the calculated Pnma cell", "electronic permittivity": "a mean over directions, with 5.03 along a, 4.81 along b and 4.93 along c of the calculated Pnma cell", "refractive index": "a mean over directions, with 2.24 along a, 2.19 along b and 2.22 along c of the calculated Pnma cell"}, "vCPU_hours": 39, "longest_run": "Our DFT code, PBE0 DFPT Γ-point phonons with their ground state (20 atoms, 24 k-points, spin-polarised): 40 min on 32 vCPUs (Intel Xeon)"}, {"method": "r²SCAN+U with independent particles and HSE06's gap", "program": "our DFT code", "structure_from": "r²SCAN+U", "calculation": "an absorption spectrum", "magnetic_order_of_its_ground_state": "antiferromagnetic", "qualified_as": {"electronic permittivity": "a mean over directions"}, "values": {"electronic permittivity": 4.72}, "vCPU_hours": 4.7, "longest_run": "Our DFT code, r²SCAN+U single point with independent-particle optics (20 atoms, 180 k-points, 93 empty bands, spin-polarised): 15 min on 16 vCPUs (AMD EPYC)", "time_is_shared_with": ["r²SCAN+U with independent particles and HSE06's gap, at 589 nm", "r²SCAN+U with independent particles and HSE06's gap, at long wavelengths"]}, {"method": "r²SCAN+U with independent particles and HSE06's gap, at 589 nm", "program": "our DFT code", "structure_from": "r²SCAN+U", "calculation": "an absorption spectrum", "magnetic_order_of_its_ground_state": "antiferromagnetic", "qualified_as": {"refractive index": "a mean over directions", "birefringence": "in size"}, "values": {"refractive index": 2.25, "birefringence": 0.0545}, "vCPU_hours": 4.7, "longest_run": "Our DFT code, r²SCAN+U single point with independent-particle optics (20 atoms, 180 k-points, 93 empty bands, spin-polarised): 15 min on 16 vCPUs (AMD EPYC)", "time_is_shared_with": ["r²SCAN+U with independent particles and HSE06's gap", "r²SCAN+U with independent particles and HSE06's gap, at long wavelengths"]}, {"method": "r²SCAN+U with independent particles and HSE06's gap, at long wavelengths", "program": "our DFT code", "structure_from": "r²SCAN+U", "calculation": "an absorption spectrum", "magnetic_order_of_its_ground_state": "antiferromagnetic", "qualified_as": {"refractive index": "a mean over directions", "birefringence": "in size"}, "values": {"refractive index": 2.17, "birefringence": 0.0466}, "vCPU_hours": 4.7, "longest_run": "Our DFT code, r²SCAN+U single point with independent-particle optics (20 atoms, 180 k-points, 93 empty bands, spin-polarised): 15 min on 16 vCPUs (AMD EPYC)", "time_is_shared_with": ["r²SCAN+U with independent particles and HSE06's gap", "r²SCAN+U with independent particles and HSE06's gap, at 589 nm"]}]}, "without_a_value": [{"methods": ["the dielectric response, on r²SCANh in our DFT code"], "why": "It ran, and gave no value of this that we count. Its report says: A magnet's response isn't set up here in r²SCANh."}, {"methods": ["the dielectric response, on r²SCAN0 in our DFT code"], "why": "It ran, and gave no value of this that we count. Its report says: A magnet's response isn't set up here in r²SCAN0."}, {"methods": ["the dielectric response, on LDA in our DFT code"], "why": "Our set-up doesn't run it: A permittivity needs an insulator, and this crystal has no gap, or almost none. That goes by its ground state in LDA, and not by the real crystal."}]}